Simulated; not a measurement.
{"formula": "CaSb2", "space_group": "P2_1/m", "property": "surface energy and work function", "of": {"face": "(0 0 1)", "termination": "Sb, with Ca at 0.86 Å beneath it as cut"}, "method": {"name": "r²SCAN+rVV10 on a slab", "program": "dft", "known_error": "In our r²SCAN tests, work functions were 0.2 eV too low on average and up to 0.7 (37 faces of 16 crystals), and five elements' mean surface energies within 21% of measurement; compounds' are untested."}, "notes": ["The surface stress is rough: in our test on one face of a metal, it went from 0.8 to 1.9 N/m with the mesh and the thickness.", "The cut breaks 10.1 Ca–Sb (3.45 Å) and 10.1 Sb–Sb (2.94 Å) bonds per nm², for the two new faces together.", "The slab is bare and stoichiometric. A learned potential (PET-OMat) chose its cut and starting positions, from which r²SCAN+rVV10 relaxed it. A reconstruction may have been missed, and no other thickness was tried.", "The values leave out spin–orbit coupling."], "caution": "Some of these results are doubtful; see the notes after them.", "structure": {"cell": {"a": 4.724, "b": 4.187, "c": 9.069, "beta": 106.37}, "sites": [["Ca", "2e", 0.0635, 0.25, 0.2148], ["Sb", "2e", 0.4825, 0.25, 0.8843], ["Sb", "2e", 0.7038, 0.25, 0.4824]], "relaxed_in": "r²SCAN+rVV10", "starting_structure": "a calculated one from the Materials Project", "slab": {"atoms": 12, "thickness_A": 17.4, "surface_cell": {"a": 4.19, "b": 4.72, "gamma": 90.0}}}, "values": {"surface_energy_J_per_m2": 0.61, "work_function_eV": 3.15, "tensile_surface_stress_averaged_over_directions_N_per_m": -1.1, "outer_atoms_move_out_from_slab_middle_A": {"Sb": -0.29}}, "ground_state": {"method": "r²SCAN+rVV10", "program": "dft", "energy_above_hull_meV_per_atom": 0, "magnetic_order": "none"}, "notes_on_the_results": {"notes": ["Relaxing forms new Sb–Sb bonds of 2.82 Å in place of severed ones.", "It moves Ca atoms by up to 1.4 Å, so the values are of a face that has rearranged, and may no longer end as it was cut.", "Another cut of this face gives 0.56 J/m², as the mean of its two sides."]}, "run_times": {"this_property": ["The learned potential PET-OMat, first guess at the structure, which DFT may not use (6 atoms): 9 s on 4 vCPUs (AMD EPYC).", "The learned potential PET-OMat, screening and relaxations of candidate slabs, 3 runs (at most 112 atoms): from 53 s (1 face) to 3.0 min (14 faces) on 16 vCPUs (AMD EPYC), summing to 4.8 min.", "r²SCAN+rVV10 relaxation in a fixed cell, 5 runs (cell with vacuum): from 23 s (12 atoms, 72 k-points, 7 steps) to 87 s (24 atoms, 36 k-points, 7 steps) on 16 vCPUs (AMD EPYC), summing to 4.8 min.", "r²SCAN+rVV10 single point, 9 runs: from 13 s (6 atoms, 1,170 k-points) to 78 s (24 atoms, 81 k-points, cell with vacuum) on 16 vCPUs (AMD EPYC), summing to 5.1 min.", "Together these used 3.9 vCPU-hours.", "These runs were for 5 cuts of its faces together."]}}